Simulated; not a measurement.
{"material": "amorphous SiO₂/largely crystalline HfO₂ with an oxide layer of 50% Ag and 50% Sr, at 10.9×10¹⁴ cations/cm²", "family": "thinner and thicker dipole layers between amorphous silica and largely crystalline hafnia", "design": {"dopant": "Ag", "codopant": "Sr", "share": 50, "cations": 12}, "added_cations_1e14_per_cm2": {"Ag": 5.44, "Sr": 5.44}, "method": "Learned potentials made this structure. NEP89 quenched the two films, and PET-MAD relaxed them, and then, with every mass set to 25 u, melted the middle of the stack at 5000 K, held it at 3200 K for 4.5 ps, cooled it to 1400 K in 9 ps and then to 100 K, and relaxed it. r²SCAN at 500 eV (PAW, Γ point, dipole correction) then relaxed it for up to 12 steps, towards 0.12 eV/Å. Atoms tagged 0 stayed where the potentials put them, and those tagged 2 moved as one body. The undoped stacks' and crystalline oxides' values were calculated beforehand in the DFT code, with the same PAW files. A threshold shift is the vacuum step of a blank, which is the same stack with a layer of HfO₂, less this stack's. The blank's layer has as many cations as this one. What HSE06 adds to the blank is taken from a blank with eight. No cell was tested for whether bonds still join the silica to the hafnia.", "check_against_measurements": "At this dose the method failed its check. With La, Al and Y, mean shifts from the blank were 0.37 V off, where predicting no shift gives 0.29, though the three came out in the measured order. From the stack with no layer, which wasn't the check's zero, they were 0.20 V off. The measured values were interpolated or scaled from other doses, and the other elements and quantities are unchecked at this one. No measured shift was compared for Ag. Measured with Sr alone, in other stacks: the most negative of five caps of unknown dose (Kirsch et al., Applied Physics Letters, 2008), whose shifts were 0.25 to 0.6 V in size (Sivasubramani et al., VLSI Symposium 2007).", "limits": "There is no silicon channel, gate metal or fixed charge, and the layer was put at the interface by hand. The potentials have no explicit long-range electrostatics. PET-MAD's energies favour large dipoles more than r²SCAN's do, so it probably exaggerates differences between layers. The slab's free faces can set its gap. The melt's height is fixed by an assumed volume for each oxide, which the added thickness mostly repeats.", "note": "This is one small glass. Its step scatters from glass to glass by 0.6 to 1.2 V, depending on the layer, so only the mean of many is a prediction. A state's shares are as the DFT code divides it among the atoms, and another division would give other shares.", "zero_of_the_shifts": "The blank only adds HfO₂ to HfO₂, which should shift nothing, yet its vacuum step lies 0.41 ± 0.05 V from that of the stack with no layer, for an unknown cause. So the zero of these shifts is unsure by about that much, and those from the blank were mostly more negative than the measured ones.", "threshold_shift_of_all_cells_V": {"mean": -1.502, "standard_error": 0.084, "cells": 121, "mean_from_the_stack_with_no_layer": -1.075}, "r2SCAN": {"vacuum_step_hafnia_less_silica_eV": -1.346, "slab_gap_eV": 2.897, "highest_filled_state_shares": {"Si": 0.01, "O": 0.54, "Hf": 0.01, "Ag": 0.43, "Sr": 0.01}, "lowest_empty_state_shares": {"Si": 0.01, "O": 0.48, "Hf": 0.16, "Ag": 0.3, "Sr": 0.05}, "threshold_shift_V": -0.107, "largest_force_left_eV_per_angstrom": 0.085, "dopants": {"Ag": {"effective_coordination_number": 2.89, "oxygen_bond_angstrom": 2.246, "share_of_its_oxygens_on_Si": 0.42, "share_of_its_oxygens_on_Hf": 0.58}, "Sr": {"effective_coordination_number": 5.16, "oxygen_bond_angstrom": 2.537, "share_of_its_oxygens_on_Si": 0.57, "share_of_its_oxygens_on_Hf": 0.46}}, "Si_O_Si_bridges": 41, "oxygens_on_one_Si": 14, "O_O_bonds": 0}, "structure_from_the_learned_potentials": {"cell_angstrom": [10.5, 10.5, 30.0], "elements": "Si O O O O Si O Si O O O O O O O O Si O O O O Si Si O Si Si Si Si O O O O O O O O O Si O O O Si Si O O O Si O Si Si Si Si O O Si O O O O O O O Si Si O O Si Si O Si O O O O O O O Hf O O O O O O Hf Hf Hf Hf Hf Hf Hf O O Hf Hf Hf Hf Hf Hf Hf Hf Hf Hf O O O O O Hf O O O Hf O O Hf O O O O O O O O O O O O O Hf O O Hf O O O O O Hf O O O O O O Ag Ag Sr Sr Sr Ag O O O Ag O Ag Ag Sr Sr Sr O O O O", "tags": "000001100110010111111111100010001000000110111110011101001001010011111110221112121112121112222121111112212212211121221112221222122211222211122112111111111111111111111", "positions_angstrom": [[9.438, 1.567, 7.359], [3.667, 6.087, 7.519], [10.252, 8.343, 5.739], [7.912, 2.169, 7.512], [0.241, 3.894, 8.641], [3.58, 6.153, 13.736], [3.529, 7.604, 14.358], [0.986, 3.529, 7.267], [6.335, 0.138, 7.274], [5.941, 7.872, 12.082], [9.09, 2.127, 12.391], [3.45, 8.221, 9.042], [4.907, 9.695, 5.382], [0.857, 2.204, 10.873], [9.073, 8.654, 8.238], [3.118, 6.107, 12.149], [0.043, 8.935, 11.817], [9.654, 4.291, 10.937], [1.167, 5.846, 10.367], [4.346, 0.98, 11.186], [2.571, 5.007, 14.448], [6.004, 8.092, 10.52], [1.223, 0.175, 17.52], [10.439, 10.396, 11.145], [10.388, 5.091, 9.685], [6.342, 1.71, 7.629], [2.511, 9.424, 8.452], [1.383, 8.343, 5.942], [0.559, 10.172, 16.178], [2.467, 2.821, 7.39], [5.47, 8.047, 7.322], [5.261, 2.635, 6.813], [2.886, 6.685, 17.336], [9.355, 0.16, 6.579], [1.267, 4.969, 6.593], [10.402, 2.577, 6.503], [9.43, 6.233, 8.979], [3.481, 10.419, 5.794], [10.253, 1.352, 8.753], [1.852, 10.437, 9.506], [5.248, 6.774, 9.708], [2.72, 5.62, 6.272], [7.408, 1.847, 12.432], [0.654, 6.055, 13.022], [5.884, 1.708, 9.177], [7.44, 7.542, 9.984], [1.615, 6.565, 11.762], [7.583, 8.795, 5.994], [6.082, 9.27, 6.458], [10.301, 3.031, 11.797], [5.688, 0.65, 10.425], [8.928, 7.669, 9.479], [2.229, 6.995, 5.508], [0.711, 3.488, 13.06], [9.071, 9.065, 6.65], [2.196, 9.582, 5.224], [9.935, 8.996, 13.294], [1.453, 8.596, 7.548], [3.56, 4.339, 5.606], [9.713, 7.968, 10.831], [3.37, 10.364, 7.434], [1.505, 8.189, 11.759], [4.518, 7.212, 8.331], [3.714, 2.834, 6.293], [7.188, 1.129, 13.873], [6.288, 7.215, 15.527], [0.974, 4.779, 14.027], [6.302, 5.739, 14.919], [6.108, 4.654, 16.115], [0.618, 0.843, 10.023], [6.601, 3.184, 12.249], [3.457, 1.497, 5.363], [0.374, 9.852, 22.75], [3.878, 2.078, 22.958], [9.328, 5.85, 20.575], [2.054, 0.552, 20.743], [5.673, 9.172, 21.115], [7.377, 0.606, 24.339], [5.802, 3.513, 20.983], [7.373, 9.851, 22.752], [3.761, 3.418, 18.827], [6.981, 6.373, 19.628], [2.026, 3.344, 21.136], [5.625, 7.012, 24.77], [7.491, 4.74, 20.625], [3.876, 0.604, 24.337], [9.107, 2.048, 19.289], [7.497, 9.948, 20.683], [2.142, 7.561, 18.867], [2.125, 8.443, 23.234], [9.126, 3.196, 23.254], [9.124, 4.57, 24.723], [2.126, 1.756, 24.774], [8.867, 7.316, 19.248], [5.626, 8.442, 23.234], [0.353, 9.823, 20.594], [4.069, 0.418, 17.051], [5.578, 2.56, 19.162], [7.207, 0.064, 17.415], [2.298, 2.142, 19.55], [3.765, 9.709, 20.615], [7.374, 5.862, 24.349], [3.875, 5.863, 24.348], [5.702, 1.646, 17.263], [9.124, 7.011, 24.769], [5.624, 9.817, 24.701], [0.298, 0.573, 18.813], [2.123, 4.57, 24.723], [5.626, 3.194, 23.255], [7.771, 9.093, 18.816], [3.943, 0.384, 15.162], [4.213, 0.939, 19.471], [0.375, 5.862, 24.347], [9.247, 6.325, 17.627], [3.873, 4.602, 22.769], [0.376, 0.606, 24.337], [9.237, 0.646, 20.754], [7.861, 9.758, 15.798], [2.182, 1.557, 17.428], [0.374, 4.604, 22.768], [5.625, 4.57, 24.723], [7.376, 4.604, 22.768], [2.031, 8.58, 21.089], [0.376, 2.081, 22.959], [9.128, 9.815, 24.702], [2.124, 7.012, 24.768], [5.414, 9.517, 17.275], [3.875, 7.326, 22.952], [0.374, 7.325, 22.951], [9.126, 8.441, 23.234], [1.626, 5.796, 19.691], [9.107, 3.363, 21.057], [2.127, 3.194, 23.254], [9.126, 1.754, 24.776], [7.375, 7.325, 22.951], [7.377, 2.08, 22.96], [0.395, 3.217, 19.061], [7.027, 1.051, 19.537], [0.415, 4.573, 20.646], [5.628, 1.755, 24.776], [2.126, 9.817, 24.703], [3.957, 7.987, 19.572], [9.057, 8.614, 21.109], [3.87, 9.851, 22.749], [0.222, 4.57, 15.41], [1.926, 8.752, 15.158], [8.994, 8.002, 16.31], [5.736, 9.14, 14.234], [9.452, 0.523, 14.557], [6.624, 5.361, 11.71], [3.879, 5.546, 20.691], [2.443, 9.651, 18.012], [8.645, 1.59, 17.385], [0.216, 8.364, 19.12], [5.967, 2.714, 14.896], [5.719, 9.558, 9.915], [8.838, 7.197, 13.694], [3.961, 0.944, 13.17], [5.382, 7.076, 17.749], [2.128, 4.517, 17.035], [8.54, 4.308, 16.515], [7.516, 3.564, 18.939], [7.696, 5.457, 14.108], [7.095, 0.735, 11.281], [5.086, 5.516, 13.786]]}, "structure_after_r2SCAN": {"cell_angstrom": [10.5, 10.5, 30.0], "elements": "Si O O O O Si O Si O O O O O O O O Si O O O O Si Si O Si Si Si Si O O O O O O O O O Si O O O Si Si O O O Si O Si Si Si Si O O Si O O O O O O O Si Si O O Si Si O Si O O O O O O O Hf O O O O O O Hf Hf Hf Hf Hf Hf Hf O O Hf Hf Hf Hf Hf Hf Hf Hf Hf Hf O O O O O Hf O O O Hf O O Hf O O O O O O O O O O O O O Hf O O Hf O O O O O Hf O O O O O O Ag Ag Sr Sr Sr Ag O O O Ag O Ag Ag Sr Sr Sr O O O O", "tags": "000001100110010111111111100010001000000110111110011101001001010011111110221112121112121112222121111112212212211121221112221222122211222211122112111111111111111111111", "positions_angstrom": [[9.438, 1.567, 7.359], [3.667, 6.087, 7.519], [10.252, 8.343, 5.739], [7.912, 2.169, 7.512], [0.241, 3.894, 8.641], [3.667, 6.227, 13.661], [3.61, 7.679, 14.277], [0.986, 3.529, 7.267], [6.335, 0.138, 7.274], [5.925, 7.902, 12.074], [9.161, 2.157, 12.354], [3.45, 8.221, 9.042], [4.907, 9.695, 5.382], [0.912, 2.229, 10.845], [9.073, 8.654, 8.238], [3.215, 6.155, 12.069], [0.123, 8.946, 11.775], [9.728, 4.335, 10.945], [1.238, 5.872, 10.286], [4.393, 1.011, 11.179], [2.664, 5.076, 14.372], [6.013, 8.116, 10.516], [1.437, 0.354, 17.456], [10.469, 10.42, 11.141], [10.424, 5.115, 9.668], [6.342, 1.71, 7.629], [2.511, 9.424, 8.452], [1.383, 8.343, 5.942], [0.78, 10.364, 16.108], [2.467, 2.821, 7.39], [5.47, 8.047, 7.322], [5.261, 2.635, 6.813], [3.049, 6.827, 17.264], [9.355, 0.16, 6.579], [1.267, 4.969, 6.593], [10.402, 2.577, 6.503], [9.43, 6.233, 8.979], [3.481, 10.419, 5.794], [10.253, 1.352, 8.753], [1.866, 10.451, 9.496], [5.275, 6.793, 9.694], [2.72, 5.62, 6.272], [7.485, 1.862, 12.409], [0.752, 6.082, 12.928], [5.896, 1.721, 9.173], [7.469, 7.561, 10.03], [1.71, 6.6, 11.672], [7.583, 8.795, 5.994], [6.082, 9.27, 6.458], [10.372, 3.064, 11.778], [5.729, 0.666, 10.419], [8.94, 7.674, 9.482], [2.229, 6.995, 5.508], [0.788, 3.515, 13.041], [9.071, 9.065, 6.65], [2.196, 9.582, 5.224], [10.064, 8.991, 13.269], [1.453, 8.596, 7.548], [3.56, 4.339, 5.606], [9.777, 7.986, 10.798], [3.37, 10.364, 7.434], [1.59, 8.223, 11.656], [4.518, 7.212, 8.331], [3.714, 2.834, 6.293], [7.298, 1.144, 13.848], [6.391, 7.289, 15.448], [1.07, 4.836, 13.964], [6.39, 5.801, 14.862], [6.216, 4.732, 16.071], [0.64, 0.863, 10.013], [6.664, 3.194, 12.235], [3.457, 1.497, 5.363], [0.59, 10.021, 22.683], [4.094, 2.247, 22.891], [9.538, 6.0, 20.499], [2.269, 0.703, 20.693], [5.882, 9.327, 21.049], [7.593, 0.775, 24.272], [6.025, 3.658, 20.924], [7.589, 10.021, 22.685], [3.977, 3.578, 18.79], [7.189, 6.525, 19.572], [2.228, 3.498, 21.07], [5.841, 7.182, 24.703], [7.712, 4.892, 20.559], [4.092, 0.773, 24.27], [9.32, 2.189, 19.226], [7.71, 10.097, 20.618], [2.335, 7.718, 18.791], [2.341, 8.612, 23.168], [9.342, 3.365, 23.187], [9.34, 4.739, 24.656], [2.342, 1.925, 24.707], [9.074, 7.454, 19.166], [5.842, 8.612, 23.167], [0.564, 9.969, 20.523], [4.282, 0.563, 17.026], [5.807, 2.712, 19.093], [7.409, 0.18, 17.356], [2.514, 2.284, 19.496], [3.979, 9.855, 20.54], [7.59, 6.032, 24.282], [4.091, 6.032, 24.281], [5.917, 1.782, 17.211], [9.34, 7.181, 24.702], [5.84, 9.986, 24.634], [0.52, 0.741, 18.759], [2.339, 4.739, 24.656], [5.842, 3.364, 23.188], [7.986, 9.241, 18.764], [4.098, 0.501, 15.15], [4.422, 1.094, 19.413], [0.591, 6.031, 24.28], [9.412, 6.387, 17.577], [4.089, 4.772, 22.702], [0.592, 0.775, 24.27], [9.45, 0.794, 20.687], [8.024, 9.836, 15.747], [2.402, 1.728, 17.369], [0.59, 4.773, 22.701], [5.841, 4.74, 24.656], [7.592, 4.774, 22.701], [2.236, 8.735, 21.019], [0.592, 2.25, 22.892], [9.344, 9.984, 24.635], [2.34, 7.181, 24.701], [5.607, 9.647, 17.246], [4.091, 7.495, 22.886], [0.59, 7.495, 22.884], [9.342, 8.611, 23.168], [1.818, 5.95, 19.625], [9.322, 3.512, 20.992], [2.343, 3.364, 23.187], [9.342, 1.924, 24.709], [7.591, 7.495, 22.884], [7.593, 2.25, 22.893], [0.601, 3.374, 18.987], [7.227, 1.202, 19.497], [0.619, 4.72, 20.574], [5.844, 1.924, 24.71], [2.342, 9.986, 24.636], [4.152, 8.14, 19.49], [9.275, 8.765, 21.048], [4.086, 10.02, 22.682], [0.326, 4.668, 15.354], [2.074, 8.868, 15.114], [8.897, 7.954, 16.239], [5.856, 9.242, 14.175], [9.619, 0.559, 14.48], [6.62, 5.376, 11.671], [4.084, 5.58, 20.534], [2.638, 9.819, 17.977], [8.839, 1.708, 17.332], [0.408, 8.511, 19.042], [6.016, 2.788, 14.805], [5.743, 9.581, 9.903], [8.962, 7.185, 13.615], [4.07, 1.057, 13.164], [5.557, 7.208, 17.701], [2.251, 4.648, 16.981], [8.656, 4.357, 16.441], [7.731, 3.716, 18.872], [7.764, 5.492, 14.029], [7.146, 0.756, 11.254], [5.162, 5.573, 13.748]]}, "run_times": ["melt and quench of 2 cells with the learned potential PET-MAD, 64 runs (165 atoms): 2,866 to 7,043 s each on 4 vCPUs (AMD EPYC, Intel Xeon).", "r²SCAN relaxation, 124 runs (165 atoms): 115 to 1,288 s each on 16 vCPUs (AMD EPYC, Intel Xeon).", "HSE06 single point, 4 runs (165 atoms): 513 to 999 s each on 16 vCPUs (AMD EPYC, Intel Xeon)."]}